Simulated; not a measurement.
{"formula": "NiPdGe", "space_group": "P4/nmm", "property": "Seebeck coefficient against doping and temperature", "of": {"carriers": "electrons"}, "method": {"name": "Boltzmann equation at a constant relaxation time, on HSE06's bands with spin–orbit coupling, as our own script fitted them to its levels and r²SCAN's", "program": "The DFT code and BoltzTraP2 26.3.1", "known_error": "In our tests on five undoped semimetals at 300 K, it had the wrong sign in two, and missed the measured coefficients by 8 to 79 μV/K, while it gave another, Fe₂VAl, a false gap of about 1 eV. In later tests with the DFT code on ScAs and WSi₂, whose bands overlap by over 1 eV, it had the right signs, and missed their small coefficients by up to 7 μV/K. Our only test on a doped crystal whose bands overlap by over 0.1 eV in r²SCAN was Cu₃SbSe₄, which is really a semiconductor, and there it missed measured coefficients by up to 370 μV/K."}, "notes": ["Each mass is that of one parabolic band with as many electrons and the same conductivity or Seebeck coefficient. Those are of the electrons alone, and count the undoped crystal's own among them.", "The values without an axis are for grains of all orientations side by side.", "While one sign of carrier conducts, the coefficient depends on how the relaxation time changes with energy, and not on its length. The second set of values has scattering in proportion to the density of states, which in doped crystals missed measurements by more, nearly always falling short, and sometimes had the wrong sign. Among undoped semimetals it had the measured sign in CoSi, NbP, NbAs, TaAs and ScAs, but on r²SCAN's bands not in Fe₂VAl.", "Doping only moves the Fermi level in the static crystal's bands, which is crude at 10²¹ per cm³. Phonon drag and polarons are left out, and whether the crystal can be so doped or so heated isn't calculated."], "caution": "Some of these results are doubtful; see the notes after them.", "structure": {"origin_choice": 2, "cell": {"a": 3.609, "c": 6.214}, "sites": [["Ni", "2a", 0.75, 0.25, 0], ["Pd", "2c", 0.25, 0.25, 0.3604], ["Ge", "2c", 0.25, 0.25, 0.7561]], "relaxed_in": "r²SCAN", "starting_structure": "a calculated one from the Materials Project"}, "values": {"seebeck_coefficient_microvolt_per_K": null}, "ground_state": {"method": "r²SCAN", "program": "dft", "energy_above_hull_meV_per_atom": 0, "magnetic_order": "none"}, "notes_on_the_results": {"notes": ["The fit to HSE06's levels misses by more than our check allows. The interpolation puts a band edge 44 meV beyond every calculated level, which is more than our check allows. So the figures are only a guide, and aren't counted as this crystal's values.", "The bands are r²SCAN's, corrected by a fit to HSE06's own levels at 66 k-points. Near the edges the fit misses a point that is left out of it by about 54 meV, on average.", "The bands have an overlap of 2.11 eV, against an overlap of 1.71 eV in r²SCAN with spin–orbit coupling. A narrow gap or an overlap can change much with the method, and these results with it.", "Within 0.3 eV of their bottom, the conduction bands have minima at a point near k = (0.37, 0.37, 0) (4 valleys) and at Γ (one valley, 0.21 eV higher). Here k is in the reciprocal axes of the conventional cell. Near the conduction band's bottom the fit misses one of HSE06's own levels by 60 meV, so a valley there may be only the fit's, and the electrons' masses and coefficients may be well off. Valleys with a barrier of under 15 meV between them count as one.", "BoltzTraP2 interpolated the bands from 833 k-points that symmetry leaves distinct, and misses further points in and around the overlap by about 10 meV.", "If the real crystal has a gap, even HSE06 may leave it too narrow or closed, since the structure was relaxed without one, which can move the bonds that set it.", "The undoped crystal's own electrons and holes change the coefficient by 10 μV/K or more up to 10²¹ per cm³ at 300 K, up to 10²¹ at 600 K and up to 10²¹ at 900 K, and the second set's often at heavier doping and lower temperature too. Those values hang on the overlap, and on giving electrons and holes the same relaxation time.", "The undoped values hang on the overlap, and the coefficient above all on the assumption that electrons and holes have the same relaxation time.", "The highest power factor is sought among the dopings of 10¹⁷ to 10²¹ per cm³ that give the coefficient the carriers' own sign, and leave the Fermi level within 0.5 eV of the overlap. At 300, 600 and 900 K it is still rising at one of those limits. At 300, 600 and 900 K its coefficient is under 100 μV/K in size, so the carriers' own conduction of heat would leave a poor thermoelectric.", "The remaining notes are on the crystal's structure and ground state.", "Learned potentials relaxed some other structures of this formula and put them higher, and DFT didn't calculate them, so one may still be lower."]}, "run_times": {"this_property": ["r²SCAN+SOC single point with band energies, 11 runs (6 atoms, 640 k-points): from 10 s (bands at 8 k-points) to 22 s (bands at 138 k-points) on 16 vCPUs (AMD EPYC), summing to 3.1 min.", "Gaussian-process model of a hybrid's correction to the bands, 5 runs: 1 to 2 s each on 4 vCPUs (Intel Xeon), summing to 7 s.", "HSE06+SOC single point with band energies, 4 runs (6 atoms, 75 k-points, light settings): from 4.0 min (bands at 12 k-points) to 5.8 min (bands at 18 k-points) on 16 vCPUs (AMD EPYC), summing to 19 min.", "BoltzTraP2, band interpolation and Boltzmann transport (6 atoms, 10 bands, 833 irreducible k-points): 44 s on 4 vCPUs (Intel Xeon).", "BoltzTraP2, band interpolation and search for valleys (6 atoms, 10 bands, 833 irreducible k-points): 36 s on 4 vCPUs (Intel Xeon).", "Together these used 6.0 vCPU-hours."]}}